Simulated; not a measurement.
{"formula": "Tl4SnS4", "space_group": "P2_1/c", "property": "Mössbauer parameters", "of": {"nucleus": "119Sn"}, "method": {"name": "r²SCAN+rVV10", "program": "dft", "known_error": "In our tests its isomer shifts missed 27 measured ones by 0.12 mm/s on average, and its splittings were typically a quarter off, and too large for tin(II)."}, "notes": ["The parameters are for atoms at rest. Velocities are for the γ ray of 23.87 keV. The splitting has the sign of eQVzz, for the excited level's tabulated quadrupole moment Q of −132 mb (Stone, IAEA, INDC(NDS)-0833, 2021).", "The isomer shift is against CaSnO₃ or SnO₂, from the density at the nucleus by a straight line that is fitted to the measured shifts of 27 sites. How well it ranks similar crystals hasn't been tested.", "Spin–orbit coupling is left out, which can move the gradients at and beside Tl and Sn. In our tests it moved some heavy elements' by next to nothing, and Bi's in Bi₂Se₃ by over half.", "The remaining notes are on the crystal's structure and ground state.", "The gap in r²SCAN+rVV10 is typically 20 to 30% too narrow, by our tests.", "With spin–orbit coupling a gap in r²SCAN+rVV10 is usually too narrow, so it needn't be nearer the real one than the gap without."], "caution": "The crystal's structure or ground state is in some doubt; see the notes after the results.", "structure": {"cell": {"a": 8.313, "b": 8.215, "c": 15.312, "beta": 103.65}, "sites": [["Tl", "4e", 0.0269, 0.0184, 0.1227], ["Tl", "4e", 0.1996, 0.101, 0.6344], ["Tl", "4e", 0.3903, 0.6731, 0.6129], ["Tl", "4e", 0.3964, 0.7032, 0.3609], ["Sn", "4e", 0.2084, 0.1157, 0.3793], ["S", "4e", 0.0559, 0.6869, 0.2171], ["S", "4e", 0.1762, 0.6196, 0.9674], ["S", "4e", 0.3025, 0.1481, 0.9687], ["S", "4e", 0.405, 0.0545, 0.2913]], "relaxed_in": "r²SCAN+rVV10", "starting_structure": "a measured one from the Crystallography Open Database"}, "values": {"sites": {"Sn": {"isomer_shift_mm_per_s": 1.32, "quadrupole_splitting_mm_per_s": -0.17, "Vzz_1e21_V_per_m2": 1.85, "asymmetry": 0.72, "Vzz_axis": "at 59° to its shortest bond (to S)"}}}, "ground_state": {"method": "r²SCAN+rVV10", "program": "dft", "energy_above_hull_meV_per_atom": 0, "magnetic_order": "none"}, "notes_on_the_results": {"notes": ["By Löwdin's projections, Sn's valence shell holds 1.15 s and 1.97 p electrons, of which the p orbital along the axis of Vzz holds 0.65 electrons, and the two across it 0.66 each on average. These counts move charge from anions to cations, so they compare only between sites with like neighbours, and to about 0.03 electron. In our tests an imbalance of under 0.2 electron followed the gradient poorly. In a few test crystals an s electron was worth about +3.6 mm/s of shift, and a p electron −0.4.", "The remaining notes are on the crystal's structure and ground state.", "The ground state's band edges weren't searched for again with spin–orbit coupling, so its gap with that may be too wide."]}, "run_times": {"this_property": ["r²SCAN+rVV10 single point with electric field gradients (36 atoms, 48 k-points): 38 s on 16 vCPUs (AMD EPYC).", "r²SCAN+rVV10 single point (36 atoms, 48 k-points): 53 s on 16 vCPUs (AMD EPYC).", "Together these used 24 vCPU-minutes."]}}